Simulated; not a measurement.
{"formula": "Cu2Au5Zn5", "space_group": "C2/m", "property": "orbital make-up of the electronic states", "method": {"name": "r²SCAN, with Löwdin's projections of the states", "program": "our DFT code", "known_error": "In our tests on 61 crystals, our DFT code and VASP agreed within 0.05 eV on a centre and 1 point on a share nine times in ten, but another choice of orbitals often changes a share by 10 to 60% of itself, and typically moves a centre by 0.1 eV, or by 0.3 for an early metal's d and 0.7 for a metal's p."}, "notes": ["Our DFT code projects the states on free atoms' orbitals, made orthogonal by Löwdin's method, and our own script averages over energy, so counts and shares are approximate.", "A shell's centre is the mean energy of the middle 80% of its filled states, over all its element's atoms, and its marks are the means around their 10% and 90% points. Its count includes its share of the bonds, so a formally empty shell has one too.", "In our tests against measurement (in arXiv:1505.05245 and arXiv:2007.11150), r²SCAN put the d states of Zn and Cd 1.6 to 3.2 eV too high.", "Energies are from the Fermi level, and states are counted down to −12 eV, or −17 for Zn 3d. A shell may have gaps between its marks, so its centre is a mean and needn't be a level. Weight in a distant band can pull a mark far out, and the centre too.", "Densities of states are of both spins, and are converged to about 5%, except beside narrow peaks and in dips. Those at the Fermi level are averaged over about 0.1 eV, so beside a steep edge they take in its tail.", "These states are calculated without spin–orbit coupling, which would split Au 5d."], "caution": "Some of these results are doubtful; see the notes after them.", "structure": {"cell": {"a": 12.481, "b": 3.553, "c": 9.272, "beta": 119}, "sites": [["Cu", "4i", 0.3258, 0, 0.9937], ["Au", "2a", 0, 0, 0], ["Au", "4i", 0.0828, 0, 0.7582], ["Au", "4i", 0.1682, 0, 0.5181], ["Zn", "2d", 0, 0.5, 0.5], ["Zn", "4i", 0.2464, 0, 0.2257], ["Zn", "4i", 0.4127, 0, 0.7489]], "relaxed_in": "r²SCAN", "starting_structure": "a calculated one from the Alexandria database"}, "values": {"filled_shells": {"Cu 3d": {"electrons_per_atom": 9.8, "centre_eV": -2.91, "lower_mark_eV": -4.5, "upper_mark_eV": -2.2}, "Au 5d": {"electrons_per_atom": 9.8, "centre_eV": -5.14, "lower_mark_eV": -7.1, "upper_mark_eV": -3.3}, "Zn 3d": {"electrons_per_atom": 10.0, "centre_eV": -7.84, "lower_mark_eV": -8.3, "upper_mark_eV": -6.8}}, "states_at_the_fermi_level_per_eV_per_atom": 0.24, "mean_states_per_eV_per_atom_in_ranges_from_the_fermi_level": {"−1.5 to 0 eV": 0.28, "−0.3 to 0 eV": 0.25, "0 to 0.3 eV": 0.24, "0 to 1.5 eV": 0.22}, "shares_at_the_fermi_level_percent": {"Au 5d": 10, "Cu 3d": 6, "Zn 3d": 1, "the rest": 83}, "states_at_the_fermi_level_per_eV_per_atom_of_its_element": {"Cu 3d": 0.084, "Au 5d": 0.06, "Zn 3d": 0.005}}, "ground_state": {"method": "r²SCAN", "program": "our DFT code", "energy_above_hull_meV_per_atom": 24, "magnetic_order": "none"}, "notes_on_the_results": {"notes": ["Within 1.5 eV of the Fermi level the density of states, per eV and atom and averaged over about 0.1 eV, is highest (0.31) at −1.05 eV. Within 1.5 eV of the Fermi level it is lowest (0.21) at +0.65 eV.", "The rest of the states lies in shells that aren't named, such as most elements' outer s, or in no orbital, as between the atoms. At the Fermi level it is so large that the named shells are a poor description. Most metals' empty p shells aren't projected on, so their neighbours' counts and shares take in part of that weight."]}, "run_times": {"this_property": ["Our DFT code, r²SCAN single point with density of states (12 atoms, 11×11×11 k-mesh, 20×20×20 k-mesh for the density of states): 4.3 min on 16 vCPUs (Intel Xeon)."]}}